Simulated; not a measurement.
{"formula": "MnAl2TeO8", "space_group": "Cmmm", "property": "band gap and magnetic moments under pressure", "method": {"name": "r²SCAN+U (U = 1.7 eV on Mn), from cells of slightly less and more volume with the shape and atoms relaxed, at 0 K", "program": "dft", "known_error": "In our tests of r²SCAN on nine mostly stiff crystals without moments, the gap's dE/d ln V was on average 1.0 eV from the measured one and its dE/dP 7 meV per GPa, though a soft crystal's error per GPa can be many times that, and those tests say nothing of a magnet's slopes."}, "notes": ["The slopes leave out spin–orbit coupling, which can change them.", "The remaining notes are on the crystal's structure and ground state.", "In our tests on oxides, the gap in r²SCAN with a U missed measured ones by 0.5 eV on average, and was about as often too wide as too narrow.", "r²SCAN+U can choose the wrong magnetic order, or give one to a crystal that really has none."], "structure": {"cell": {"a": 6.172, "b": 6.412, "c": 5.829}, "sites": [["Mn", "2a", 0, 0, 0], ["Al", "4l", 0, 0.5, 0.2395], ["Te", "2d", 0, 0, 0.5], ["O", "4g", 0.3037, 0, 0], ["O", "4h", 0.3097, 0, 0.5], ["O", "8n", 0, 0.1951, 0.2498]], "relaxed_in": "r²SCAN+U (U = 1.7 eV on Mn)", "starting_structure": "a calculated one from the Alexandria database"}, "values": {"gap_slope_with_pressure_meV_per_GPa": 16.6, "gap_slope_with_log_volume_eV": -3.53, "least_direct_gap_slope_with_log_volume_eV": -3.63, "log_moment_slope_with_log_volume": 0.43, "hydrostatic_bulk_modulus_GPa": 212}, "ground_state": {"method": "r²SCAN+U", "program": "dft", "energy_above_hull_meV_per_atom": 40, "band_gap_eV": 1.67, "band_gap_with_spin_orbit_eV": 1.67, "magnetic_order": "antiferromagnetic"}, "notes_on_the_results": {"notes": ["With 2% less and more volume (steps of 0.02 in ln V), and the shape and atoms relaxed, in the same magnetic order, the pressure changes by +4.50 and −4.00 GPa, which is a bulk modulus of 212 GPa. Each 1% of volume changes a by 0.29%, b by 0.52% and c by 0.19%.", "The r²SCAN+U gap changes by +75 meV when squeezed and by −66 meV when stretched, so dE/d ln V is −3.53 eV and dE/dP is 16.6 meV per GPa.", "The least direct gap changes by +77 meV when squeezed and by −68 meV when stretched, so its dE/d ln V is −3.63 eV and its dE/dP is 17.1 meV per GPa.", "The integral of the spin density's size, which is 0.29 μB per atom, changes by −0.83% when squeezed and by +0.88% when stretched, so d ln m/d ln V is 0.43."]}, "run_times": {"this_property": ["r²SCAN+U relaxation in a fixed cell, 7 runs (24 atoms, 175 k-points, spin-polarised): from 16 s (2 steps) to 35 s (4 steps) on 16 vCPUs (AMD EPYC), summing to 3.0 min.", "r²SCAN+U single point with band energies, 3 runs (24 atoms, 175 k-points, spin-polarised): from 17 s (bands at 54 k-points) to 39 s (bands at 41 k-points) on 16 vCPUs, summing to 77 s.", "Together these used 69 vCPU-minutes."]}}